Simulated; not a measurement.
{"series": "Loss of X from AlBrX2 as a radical, in the gas", "what_changes": "the ligand X", "about": "These values are gathered from the members' own records, and the series may have further members that aren't given here. A pair of members is compared in the methods that have both. The methods disagree on it if two put it in opposite orders, each by more than any stated margin, and it's otherwise too close to tell if one is within that margin. Signs are counted likewise. A percentage is null where the mean size is within the margin. Agreement between methods doesn't show that they're right.", "quantities": [{"quantity": "the reaction's enthalpy at 298 K, in kJ/mol", "methods_and_checks": ["Single points, in Gaussian bases, on PBE0-D3(BJ) structures, with shared vibrational and spin–orbit terms. CCSD(T) is in a triple-zeta basis, with MP2's correction to quadruple zeta. A member may never have been made. The check that follows covers only the members that are marked as within it. On 36 measured main-group bond enthalpies (nearly all to H, halogens or alkyls, and none of them to Ga or In), ωB97M-V is off by a mean of 10 kJ/mol (3.1%), and passes the marks that were set beforehand."], "members": [{"member": "AlH2Br (X = H)", "ωB97M-V": 353.1, "PBE0-D3(BJ)": 327.4, "r²SCAN-D4": 330.9, "ωB97M(2)": 350.1, "CCSD(T)": 350.3}, {"member": "AlMe2Br (X = Me)", "ωB97M-V": 352.9, "PBE0-D3(BJ)": 330.0, "r²SCAN-D4": 317.1, "ωB97M(2)": 349.1, "CCSD(T)": 342.9}, {"member": "AlCl2Br (X = Cl)", "ωB97M-V": 484.2, "PBE0-D3(BJ)": 465.2, "r²SCAN-D4": 469.8, "ωB97M(2)": 476.7, "CCSD(T)": 476.3}], "agreement": {"margin": 4.0, "all methods": {"on_each_member's_sign": {"agree": 3, "disagree": 0}, "on_each_pair's_order": {"agree": 2, "disagree": 0, "too_close_to_tell": 1}}, "PBE0-D3(BJ) against ωB97M-V": {"on_each_member's_sign": {"agree": 3, "disagree": 0}, "on_each_pair's_order": {"agree": 2, "disagree": 0, "too_close_to_tell": 1}, "mean_difference": -22.5, "mean_absolute_difference_as_percent_of_the_mean_size": 5.7, "mean_absolute_difference_in_changes_between_members_as_percent_of_their_mean_size": 5.1}, "r²SCAN-D4 against ωB97M-V": {"on_each_member's_sign": {"agree": 3, "disagree": 0}, "on_each_pair's_order": {"agree": 2, "disagree": 0, "too_close_to_tell": 1}, "mean_difference": -24.1, "mean_absolute_difference_as_percent_of_the_mean_size": 6.1, "mean_absolute_difference_in_changes_between_members_as_percent_of_their_mean_size": 16.3}, "ωB97M(2) against ωB97M-V": {"on_each_member's_sign": {"agree": 3, "disagree": 0}, "on_each_pair's_order": {"agree": 2, "disagree": 0, "too_close_to_tell": 1}, "mean_difference": -4.77, "mean_absolute_difference_as_percent_of_the_mean_size": 1.2, "mean_absolute_difference_in_changes_between_members_as_percent_of_their_mean_size": 3.4}, "CCSD(T) against ωB97M-V": {"on_each_member's_sign": {"agree": 3, "disagree": 0}, "on_each_pair's_order": {"agree": 2, "disagree": 0, "too_close_to_tell": 1}, "mean_difference": -6.9, "mean_absolute_difference_as_percent_of_the_mean_size": 1.7, "mean_absolute_difference_in_changes_between_members_as_percent_of_their_mean_size": 5.5}}}, {"quantity": "the length of the bond that breaks, in Å", "methods_and_checks": ["Relaxed in PBE0-D3(BJ), in the DFT code. On 33 measured gas-phase bond lengths, PBE0-D3(BJ) is off by a mean of 0.009 Å (0.5%), and passes the marks that were set beforehand."], "members": [{"member": "AlH2Br (X = H)", "PBE0-D3(BJ)": 1.574}, {"member": "AlMe2Br (X = Me)", "PBE0-D3(BJ)": 1.942}, {"member": "AlCl2Br (X = Cl)", "PBE0-D3(BJ)": 2.07}]}]}